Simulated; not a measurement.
{"formula": "TmMn2", "space_group": "P6_3/mmc", "property": "surface energy and work function", "of": {"face": "(1 0 -1 0)", "termination": "Tm2Mn, with Mn at 0.75 Å beneath it as cut"}, "method": {"name": "r²SCAN on a slab", "program": "our DFT code", "known_error": "In our r²SCAN tests on four faces of Fe and Ni, work functions were 0.25 to 1.0 eV too low, and Fe's mean surface energy matched measurement; other magnets' are untested."}, "notes": ["The slab was started in the crystal's magnetic order, and no other was tried at the face.", "The surface stress is rough: in our test on one face of a metal, it went from 0.8 to 1.9 N/m with the mesh and the thickness.", "The moments are sizes, for each element's outermost atoms, however deep those lie. Each is within a sphere whose radius is about 0.4 of its atom's shortest bond, so a change in that bond at the face changes the value by that alone.", "The cut breaks 32.7 Tm–Mn (3.16 to 3.23 Å), 8.2 Mn–Mn (2.64 to 2.78 Å) and 8.2 Tm–Tm (3.33 Å) bonds per nm², for the two new faces together.", "The slab is bare and stoichiometric. A learned potential (PET-OMat) chose its cut and starting positions, from which r²SCAN relaxed it. A reconstruction may have been missed, and no other thickness was tried.", "The remaining notes are on the crystal's structure and ground state.", "A real form can lie above another if it is made at high pressure or temperature. DFT can also misrank two forms, as r²SCAN puts rutile above anatase, and hcp Co above bcc.", "Tm is calculated as trivalent, with its 4f electrons held in the core, so their moment and levels are left out. Its PAW file is pslibrary's, regenerated with an added f projector that was set by agreement with VASP.", "r²SCAN can give a metal moments that are too large, or that the real one lacks, and can choose the wrong order.", "r²SCAN's large moments on Mn made several metals' volumes over 5% too large in our tests."], "caution": "The crystal's structure or ground state is in some doubt; see the notes after the results.", "structure": {"cell": {"a": 5.459, "c": 8.935}, "sites": [["Tm", "4f", "1/3", "2/3", 0.0622], ["Mn", "2a", 0, 0, 0], ["Mn", "6h", 0.832, 0.664, 0.25]], "relaxed_in": "r²SCAN", "starting_structure": "a calculated one from the Materials Project", "slab": {"atoms": 48, "thickness_A": 18.8, "surface_cell": {"a": 5.48, "b": 8.94, "gamma": 90.0}}}, "values": {"surface_energy_J_per_m2": 1.38, "work_function_eV": 3.51, "tensile_surface_stress_averaged_over_directions_N_per_m": 1.4, "outer_atoms_move_out_from_slab_middle_A": {"Mn": -0.05, "Tm": -0.02}, "moment_within_spheres_of_topmost_atoms_μB": {"Mn": 4.05}, "their_moment_within_spheres_in_the_crystal_μB": {"Mn": 3.78}}, "ground_state": {"method": "r²SCAN", "program": "our DFT code", "energy_above_hull_meV_per_atom": 10, "magnetic_order_without_4f_moments": "antiferromagnetic"}, "notes_on_the_results": {"notes": ["The remaining notes are on the crystal's structure and ground state.", "The crystal lies 10 meV per atom above another structure of this formula, one built by analogy with a form of TmFe₂, in space group Fd-3m.", "A non-collinear magnetic order, of which none was calculated, is likely to be lower.", "In its magnetic order, a distortion strains the crystal by up to 0.5% and shifts atoms by up to 0.10 Å, which is averaged out in the structure that is given."]}, "run_times": {"this_property": ["The learned potential PET-OMat, first guess at the structure, which DFT may not use (24 atoms): 9 s on 4 vCPUs (Intel Xeon).", "The learned potential PET-OMat, screening and relaxations of candidate slabs, 3 runs (at most 96 atoms): from 73 s (1 face) to 4.1 min (8 faces) on 16 vCPUs, summing to 6.5 min.", "Our DFT code, r²SCAN relaxation in a fixed cell, 3 runs (spin-polarised, cell with vacuum): from 6.7 min (48 atoms, 35 k-points, 7 steps) to 13 min (48 atoms, 28 k-points, 7 steps) on 16 vCPUs, summing to 29 min.", "Our DFT code, r²SCAN relaxation in a fixed cell (72 atoms, 16 k-points, spin-polarised, cell with vacuum, 8 steps): 32 min on 32 vCPUs (Intel Xeon).", "Our DFT code, r²SCAN single point, 7 runs (spin-polarised): from 1.8 min (24 atoms, 490 k-points) to 28 min (72 atoms, 30 k-points, cell with vacuum) on 16 vCPUs, summing to 61 min.", "Together these used 43 vCPU-hours.", "These runs were for 4 cuts of its faces together."]}}